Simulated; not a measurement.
{"formula": "C7H5Br2NO2", "space_group": "P-1", "property": "relaxed structure and formation energy", "method": {"name": "r²SCAN+rVV10", "program": "dft", "known_error": "On molecular and organic crystals with hydrogen in our tests, none with a Hubbard U, it put 14 formation energies 0.1 eV per atom below their measured enthalpies, and made volumes 5% too small, on average. Its competing phases and elements may have used any of our builds. Put on one zero, their energies agreed within 0.13 meV per atom in nine of ten, but about one magnetic run in fifty ended in another state."}, "notes": ["The hull is built from a list of measured and predicted phases of these elements, in the same method. Most of those were relaxed by a learned potential and then loosely by DFT, which in a few left the potential's cell as it was.", "The formation energy leaves out zero-point energy, which matters with so much hydrogen.", "The cohesive energy is relative to free atoms, and not to free molecules.", "An organic compound can lie far above the hull and still keep, since its bonds change only over high barriers.", "The groups are judged by their atoms' distances, and leave out bonds to metals.", "A label such as C1 counts that element's sites, in the structure's order.", "The formation energy is relative to graphite, H₂ molecules, O₂ molecules, N₂ molecules and solid Br₂.", "Our list of phases has no other structure of this formula, so none was compared.", "In a crystal of molecules, the gap in r²SCAN+rVV10 was typically 35 to 45% narrower than by G₀W₀ in our tests."], "values": {"formation_energy_eV_per_atom": -0.127, "energy_above_hull_meV_per_atom": 372, "cohesive_energy_eV_per_atom": 4.78, "band_gap_eV": 2.86, "gap_is_direct": false, "least_direct_gap_eV": 2.93, "density_g_per_cm3": 2.44, "volume_Å3_per_atom": 11.81, "magnetic_order": "none", "covalent_groups_of_non_metals_per_formula_unit": {"C7H5Br2NO2": 1}, "dimensions_of_bonding": 0, "is_polar": false, "nearest_neighbours_Å": {"H–O": 0.98, "C–H": 1.08, "C–N": 1.28, "C–O": 1.34, "C–C": 1.38, "C–Br": 1.89}, "neighbours": {"C1 and C6": "1 H at 1.08 Å and 2 C at 1.38 to 1.40 Å (C–C–C 119 to 120°)", "C2": "1 O at 1.34 Å and 2 C at 1.39 and 1.41 Å", "C3 and C5": "2 C at 1.38 to 1.39 Å (121 to 122° apart) and 1 Br at 1.89 to 1.90 Å", "C4": "3 C (1 at 1.40, 1 at 1.41 and 1 at 1.45 Å)", "C7": "1 H at 1.09 Å, 1 N at 1.28 Å and 1 C at 1.45 Å (N–C–C 120°)", "H1, H3 and H4": "1 C at 1.08 to 1.09 Å", "H2": "1 O at 1.00 Å, facing 1 N at 1.66 Å (O–H···N 148°)", "H5": "1 O at 0.98 Å, facing 1 O at 1.83 Å (O–H···O 150°)", "O1": "1 H at 1.00 Å and 1 C at 1.34 Å", "O2": "1 H at 0.98 Å and 1 N at 1.38 Å", "N": "1 C at 1.28 Å and 1 O at 1.38 Å (C–N–O 114°)", "Br1 and Br2": "1 C at 1.89 to 1.90 Å"}, "lowest_mixture_of_other_formulas": [{"formula": "C", "share_of_atoms": 0.363}, {"formula": "NH4Br", "space_group": "P-43m", "share_of_atoms": 0.235, "formation_energy_eV_per_atom": -0.6, "structure_is_from": "the Materials Project"}, {"formula": "NH4Br3", "space_group": "Pnma", "share_of_atoms": 0.157, "formation_energy_eV_per_atom": -0.467, "structure_is_by_analogy": true}, {"formula": "CO2", "space_group": "Pa-3", "share_of_atoms": 0.147, "formation_energy_eV_per_atom": -1.384, "structure_is_from": "the Materials Project"}, {"formula": "(H3O)Br", "space_group": "R3m", "share_of_atoms": 0.098, "formation_energy_eV_per_atom": -0.827, "structure_is_from": "the Materials Project"}], "energy_above_that_mixture_meV_per_atom": 372}, "measured": ["Measured at an unlisted temperature: a = 4.259 Å, b = 8.674 Å, c = 12.083 Å, α = 74.17°, β = 82.25° and γ = 79.03° (Luo et al., Acta Crystallographica E, 2011; COD 2231182). The relaxed volume is 4.4% smaller. In the measured cell, the relaxed fractional coordinates put every atom but H within 0.10 Å of its measured place, and every H within 0.28 Å. A measured place of H is often rough, above all where it was found with X-rays, which hardly see H and put it too near the atom that it is bonded to.", "Measured: volume 12.35 Å³/atom (293 K, diffraction)."], "structure": {"cell": {"a": 4.253, "b": 8.66, "c": 11.623, "alpha": 74.47, "beta": 80.08, "gamma": 79.11}, "sites": [["C", "2i", 0.0299, 0.4862, 0.2223], ["C", "2i", 0.074, 0.2195, 0.8178], ["C", "2i", 0.0849, 0.7709, 0.2798], ["C", "2i", 0.1063, 0.3644, 0.8455], ["C", "2i", 0.1908, 0.482, 0.3169], ["C", "2i", 0.2177, 0.6229, 0.3478], ["C", "2i", 0.2835, 0.3629, 0.9415], ["H", "2i", 0.0061, 0.3754, 0.2003], ["H", "2i", 0.2986, 0.0946, 0.9482], ["H", "2i", 0.309, 0.4788, 0.956], ["H", "2i", 0.3422, 0.619, 0.4225], ["H", "2i", 0.3274, 0.8645, 0.873], ["O", "2i", 0.192, 0.0748, 0.884], ["O", "2i", 0.4196, 0.7531, 0.9091], ["N", "2i", 0.4131, 0.2281, 0.0053], ["Br", "2i", 0.1206, 0.9645, 0.3194], ["Br", "2i", 0.385, 0.2797, 0.4059]], "relaxed_in": "r²SCAN+rVV10", "before_relaxation": {"source": "a measured one from the Crystallography Open Database", "space_group": "P-1", "cell": {"a": 4.259, "b": 8.674, "c": 12.083, "alpha": 74.17, "beta": 82.25, "gamma": 79.03}, "sites": [["C", "2i", 0.023, 0.4911, 0.2267], ["C", "2i", 0.075, 0.2192, 0.8157], ["C", "2i", 0.076, 0.7723, 0.2784], ["C", "2i", 0.109, 0.3625, 0.8421], ["C", "2i", 0.186, 0.4843, 0.3187], ["C", "2i", 0.213, 0.6244, 0.3482], ["C", "2i", 0.283, 0.361, 0.9352], ["H", "2i", 0.0006, 0.3951, 0.2104], ["H", "2i", 0.2721, 0.0846, 0.9357], ["H", "2i", 0.3077, 0.4594, 0.9471], ["H", "2i", 0.3173, 0.6202, 0.4119], ["H", "2i", 0.3623, 0.8336, 0.8731], ["O", "2i", 0.1873, 0.0731, 0.882], ["O", "2i", 0.4351, 0.7456, 0.9145], ["N", "2i", 0.405, 0.2301, 0.0027], ["Br", "2i", 0.1154, 0.9633, 0.3167], ["Br", "2i", 0.3716, 0.2828, 0.4091]]}}, "notes_on_the_results": {"notes": ["DFT reaches this structure both by itself and after a learned potential has taken the relaxation's first steps. No distortion of lower symmetry was looked for, except any that an order of spins or orbitals brings, so the crystal may be unstable against one.", "The strongest bonds, judged by their lengths, form separate C₇H₅O₂NBr₂ groups, and the shortest contact between those is H–O at 1.83 Å. Between atoms other than H it is O–O at 2.72 Å.", "No moments survive from a start with parallel spins.", "The band gap is indirect, from the zone-boundary point k = (0.5, 0, 0.5) to a point near k = (0.24, 0.2, 0.29). The least direct gap lies at a point near k = (0.48, −0.06, 0.25). Here k is in the reciprocal axes of the conventional cell."]}, "run_times": {"relaxation_and_ground_state": ["The learned potential PET-MAD, first guess at the structure, which DFT may not use (34 atoms): 14 s on 4 vCPUs (Intel Xeon).", "r²SCAN+rVV10 single point, 2 runs (34 atoms, 30 k-points, spin-polarised): 9 to 10 s each on 16 vCPUs (AMD EPYC).", "r²SCAN+rVV10 relaxation, 5 runs (34 atoms): from 7 s (30 k-points, 2 steps) to 25 s (30 k-points, 14 steps) on 16 vCPUs (AMD EPYC), summing to 73 s.", "r²SCAN+rVV10 single point with band energies, 3 runs (34 atoms, 30 k-points): from 6 s (bands at 37 k-points) to 19 s (bands at 126 k-points) on 16 vCPUs (AMD EPYC), summing to 33 s.", "Together these used 34 vCPU-minutes."]}}